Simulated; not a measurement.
{"formula": "Ti2TaIn", "space_group": "P4/mmm", "property": "electric field gradients and quadrupole couplings", "method": {"name": "r²SCAN", "program": "dft", "known_error": "In our tests on 74 crystals, none a known magnet or with a U, 83 quadrupole couplings lay typically 10% from the measured ones, but small ones can be far off, and in four salts with nearly degenerate d orbitals Fe's Mössbauer splittings were mostly 1.6 to 3 times too large."}, "notes": ["The gradients are for atoms at rest. Vzz is the tensor's principal value of largest size. A coupling is the size of eQVzz/h, for the isotope's tabulated quadrupole moment Q (Stone, IAEA, INDC(NDS)-0833, 2021).", "Spin–orbit coupling is left out, which can move the gradients at and beside Ta and In. In our tests it moved some heavy elements' by next to nothing, and Bi's in Bi₂Se₃ by over half.", "The gradients are those of the magnetic state, whose order, uneven filling of the orbitals or slight distortion can give a site a gradient or an asymmetry that the structure's symmetry forbids. Where it makes a site's atoms differ, the largest is given. An NQR line leaves out the hyperfine field of that order, which would split it."], "caution": "Some of these results are doubtful; see the notes after them.", "values": {"sites": {"Ti": {"Vzz_1e21_V_per_m2": 0.59, "asymmetry": 0.0, "isotope": "49Ti", "quadrupole_coupling_size_MHz": 3.53, "highest_NQR_line_MHz": 0.756}, "Ta": {"Vzz_1e21_V_per_m2": 28.7, "asymmetry": 0.0, "isotope": "181Ta", "quadrupole_coupling_size_MHz": 2198, "highest_NQR_line_MHz": 471}, "In": {"Vzz_1e21_V_per_m2": -8.01, "asymmetry": 0.0, "Vzz_axis": "along c (towards a neighbouring Ta)", "isotope": "115In", "quadrupole_coupling_size_MHz": 150, "highest_NQR_line_MHz": 24.9}}}, "structure": {"cell": {"a": 3.346, "c": 6.571}, "sites": [["Ti", "2g", 0, 0, 0.2301], ["Ta", "1c", 0.5, 0.5, 0], ["In", "1d", 0.5, 0.5, 0.5]], "relaxed_in": "r²SCAN", "starting_structure": "a calculated one from the Open Quantum Materials Database"}, "ground_state": {"method": "r²SCAN", "program": "dft", "energy_above_hull_meV_per_atom": 0, "magnetic_order": "antiferromagnetic"}, "notes_on_the_results": {"notes": ["By Löwdin's projections, In's p orbital along the axis of Vzz holds 0.97 electrons, and the two across it 0.84 each on average. These counts move charge from anions to cations, so they compare only between sites with like neighbours, and to about 0.03 electron. In our tests an imbalance of under 0.2 electron followed the gradient poorly.", "At Ti and Ta, a coarser mesh of k-points may change the gradient by up to a quarter, or by 0.04 × 10²¹ V/m² where it is small.", "The remaining notes are on the crystal's structure and ground state.", "Only some starts reach its moments, and DFT often gives such a metal moments that the real one lacks, so this one's may not be real."]}, "run_times": {"this_property": ["r²SCAN single point with electric field gradients, 2 runs (8 atoms, spin-polarised): 35 s (1,600 k-points) and 44 s (3,087 k-points) on 16 vCPUs (AMD EPYC).", "r²SCAN single point (8 atoms, 1,568 k-points, spin-polarised): 52 s on 16 vCPUs (AMD EPYC).", "Together these used 35 vCPU-minutes."]}}